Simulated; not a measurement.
{"material": "amorphous SiO₂/largely crystalline HfO₂ with an oxide layer of 50% Ce and 50% Zr", "family": "dipole layers between amorphous silica and largely crystalline hafnia", "design": {"dopant": "Ce", "codopant": "Zr", "share": 50}, "added_cations_1e14_per_cm2": {"Ce": 3.63, "Zr": 3.63}, "method": "Learned potentials made this structure. NEP89 quenched the two films, and PET-MAD relaxed them, and then, with every mass set to 25 u, melted the middle of the stack at 5000 K, held it at 3200 K for 4.5 ps, cooled it to 1400 K in 9 ps and then to 100 K, and relaxed it. r²SCAN at 500 eV (PAW, Γ point, dipole correction) then relaxed it for up to 12 steps, towards 0.12 eV/Å. Atoms tagged 0 stayed where the potentials put them, and those tagged 2 moved as one body. The undoped stacks' and crystalline oxides' values were calculated beforehand in the DFT code, with the same PAW files. A threshold shift is the vacuum step of a blank, which is the same stack with a layer of HfO₂, less this stack's.", "check_against_measurements": "This method missed its check: for six elements, differences between mean shifts were 0.32 V off, where 0.25 was allowed and predicting no change gives 0.44. That supports a large change's direction, and not its size. The other quantities are unchecked. No measured shift was compared for Ce. No measured shift was compared for Zr.", "limits": "There is no silicon channel, gate metal or fixed charge, and the layer was put at the interface by hand. The potentials have no explicit long-range electrostatics. PET-MAD's energies favour large dipoles more than r²SCAN's do, so it probably exaggerates differences between layers. The slab's free faces can set its gap. The melt's height is fixed by an assumed volume for each oxide, which the added thickness mostly repeats.", "note": "This is one small glass. Its step scatters from glass to glass by 0.6 to 1.2 V, depending on the layer, so only the mean of many is a prediction. A state's shares are as the DFT code divides it among the atoms, and another division would give other shares.", "zero_of_the_shifts": "The blank only adds HfO₂ to HfO₂, which should shift nothing, yet its vacuum step lies 0.26 ± 0.05 V from that of the stack with no layer, for an unknown cause. So the zero of these shifts is unsure by about that much, and those from the blank were mostly more negative than the measured ones.", "threshold_shift_of_all_cells_V": {"mean": -0.404, "standard_error": 0.06, "cells": 124, "mean_from_the_stack_with_no_layer": -0.144}, "r2SCAN": {"vacuum_step_hafnia_less_silica_eV": -1.924, "slab_gap_eV": 0.548, "highest_filled_state_shares": {"Si": 0.05, "O": 0.95, "Hf": 0.0, "Zr": 0.0, "Ce": 0.0}, "lowest_empty_state_shares": {"Si": 0.0, "O": 0.03, "Hf": 0.0, "Zr": 0.0, "Ce": 0.97}, "threshold_shift_V": 1.303, "largest_force_left_eV_per_angstrom": 0.174, "dopants": {"Ce": {"effective_coordination_number": 4.33, "oxygen_bond_angstrom": 2.202, "share_of_its_oxygens_on_Si": 0.25, "share_of_its_oxygens_on_Hf": 0.5}, "Zr": {"effective_coordination_number": 5.76, "oxygen_bond_angstrom": 2.113, "share_of_its_oxygens_on_Si": 0.48, "share_of_its_oxygens_on_Hf": 0.43}}, "Si_O_Si_bridges": 40, "oxygens_on_one_Si": 17, "O_O_bonds": 0}, "structure_from_the_learned_potentials": {"cell_angstrom": [10.5, 10.5, 30.0], "elements": "Si O O Si Si O O O O Si O O O Si O Si O Si O O O O Si O Si Si Si Si O O Si O O O Si Si Si Si O O O O Si O O O Si O O O O O O O O Si O O O O O O O O O Si O Si O Si O Si O O O Hf O O Hf O Hf Hf Hf O O Hf Hf O Hf O O O Hf O Hf O O O O O Hf Hf O O Hf O Hf O O O O O O Hf Hf O O Hf O O O O O Hf O Hf O O O Hf O Hf O O O Hf Hf O O Hf O O O O O Zr O O O Zr Ce O O Zr O Ce O Ce O Ce O O O O O O O Zr", "tags": "011110101110101011011100011100110011010010000101001111111101111000100001212211212121211222211211112122212211112111122122121122222212211212112121111111111111111111111111", "positions_angstrom": [[6.169, 8.598, 8.762], [0.404, 10.354, 12.365], [9.963, 3.224, 9.996], [9.534, 10.125, 11.48], [7.154, 3.5, 13.774], [3.147, 6.063, 7.003], [5.364, 3.237, 17.399], [7.966, 6.501, 6.26], [5.108, 8.209, 9.972], [7.147, 5.89, 11.857], [0.488, 2.519, 14.611], [3.481, 0.656, 8.423], [0.466, 3.109, 18.87], [1.668, 5.991, 7.693], [5.486, 6.094, 11.468], [1.436, 3.488, 6.394], [1.264, 0.066, 15.015], [2.155, 10.291, 19.931], [7.749, 8.847, 8.954], [9.813, 7.852, 14.578], [5.122, 0.936, 10.488], [1.888, 7.818, 15.872], [9.06, 3.06, 6.74], [9.16, 4.525, 7.384], [2.323, 1.757, 8.611], [9.899, 4.397, 11.156], [8.179, 7.616, 14.309], [1.866, 6.134, 10.698], [2.502, 4.258, 5.381], [5.231, 5.897, 5.603], [8.614, 7.725, 9.761], [6.9, 2.005, 13.02], [0.892, 1.212, 9.132], [1.892, 6.64, 9.173], [4.608, 7.41, 11.291], [7.349, 0.354, 13.749], [6.396, 6.218, 6.747], [4.522, 9.375, 13.717], [6.425, 4.864, 7.684], [9.197, 1.808, 7.773], [8.375, 4.754, 11.43], [5.918, 7.503, 7.603], [6.14, 3.351, 7.107], [2.119, 2.193, 7.058], [5.834, 2.175, 8.177], [3.048, 3.0, 9.352], [3.899, 4.96, 6.03], [4.904, 8.311, 12.603], [10.445, 3.09, 5.799], [4.702, 3.563, 6.358], [2.189, 2.65, 16.771], [2.618, 2.034, 11.672], [0.272, 5.819, 10.965], [2.504, 4.736, 11.142], [2.909, 7.207, 11.415], [3.234, 3.36, 10.905], [4.718, 3.387, 11.513], [9.185, 0.695, 10.294], [7.493, 2.953, 6.225], [5.325, 5.868, 17.457], [7.547, 6.832, 10.507], [9.576, 8.632, 10.773], [3.517, 2.317, 14.103], [9.209, 6.753, 8.591], [0.376, 6.528, 6.773], [5.028, 0.92, 8.841], [8.306, 10.342, 12.552], [9.854, 1.72, 9.256], [5.696, 10.062, 8.341], [9.309, 6.097, 7.143], [1.32, 4.409, 7.754], [10.262, 3.915, 14.118], [7.357, 10.115, 22.801], [7.421, 9.816, 19.031], [2.104, 2.38, 24.567], [5.608, 3.751, 23.092], [9.0, 2.925, 17.101], [3.821, 5.775, 15.264], [3.859, 6.335, 24.194], [2.092, 8.88, 20.781], [2.107, 3.75, 23.094], [5.411, 9.743, 18.961], [9.107, 9.001, 23.094], [4.23, 8.731, 15.142], [5.61, 5.189, 24.618], [7.378, 1.818, 20.603], [0.411, 7.263, 20.471], [7.356, 7.589, 22.61], [0.359, 6.336, 24.194], [0.354, 7.588, 22.61], [9.107, 7.631, 24.567], [7.308, 2.88, 18.914], [7.264, 6.674, 17.357], [5.609, 10.44, 24.617], [1.933, 4.651, 19.284], [6.271, 3.325, 15.142], [9.421, 8.621, 20.874], [9.128, 0.823, 20.377], [2.104, 7.63, 24.569], [7.539, 9.134, 14.635], [2.106, 9.0, 23.096], [7.359, 6.336, 24.193], [3.852, 7.588, 22.611], [7.824, 7.051, 12.88], [0.358, 1.087, 24.192], [0.357, 10.114, 22.804], [9.416, 9.566, 19.066], [3.501, 0.291, 19.174], [2.208, 6.246, 20.52], [9.303, 0.194, 17.274], [0.354, 2.338, 22.608], [5.71, 0.033, 13.619], [2.319, 5.731, 17.607], [5.649, 4.436, 19.101], [9.039, 4.175, 18.785], [9.107, 10.439, 24.618], [3.851, 2.338, 22.608], [7.047, 2.335, 16.746], [0.359, 4.865, 22.804], [2.108, 10.438, 24.618], [9.093, 3.368, 20.865], [5.605, 2.381, 24.563], [7.44, 5.454, 19.052], [3.924, 7.409, 20.473], [2.11, 5.188, 24.619], [3.858, 1.087, 24.192], [9.105, 2.381, 24.563], [3.858, 4.864, 22.804], [5.605, 7.631, 24.566], [9.108, 3.752, 23.092], [1.979, 3.463, 21.022], [7.358, 1.088, 24.19], [3.857, 10.114, 22.804], [8.672, 8.18, 17.473], [10.458, 5.53, 19.549], [5.607, 9.002, 23.093], [3.901, 2.086, 20.533], [7.353, 2.34, 22.607], [5.644, 3.345, 20.949], [7.565, 9.77, 16.644], [9.109, 5.19, 24.618], [6.044, 8.402, 17.26], [7.358, 4.867, 22.802], [3.882, 8.206, 18.59], [7.498, 6.657, 15.412], [4.786, 1.59, 12.308], [8.681, 3.65, 14.266], [2.134, 0.964, 21.078], [4.97, 5.871, 20.243], [0.311, 1.999, 20.581], [3.914, 3.87, 15.865], [7.749, 0.956, 15.223], [6.612, 4.782, 13.046], [1.812, 1.441, 13.479], [0.109, 3.78, 12.515], [1.271, 8.771, 14.024], [3.67, 3.54, 19.184], [0.281, 6.634, 16.696], [0.35, 5.146, 14.955], [0.45, 1.675, 16.817], [9.098, 5.513, 17.215], [0.416, 8.126, 18.706], [5.61, 0.94, 20.275], [3.271, 10.29, 13.146], [6.148, 0.595, 17.27], [5.318, 8.855, 20.805], [0.808, 0.249, 19.12], [3.941, 7.286, 16.642]]}, "structure_after_r2SCAN": {"cell_angstrom": [10.5, 10.5, 30.0], "elements": "Si O O Si Si O O O O Si O O O Si O Si O Si O O O O Si O Si Si Si Si O O Si O O O Si Si Si Si O O O O Si O O O Si O O O O O O O O Si O O O O O O O O O Si O Si O Si O Si O O O Hf O O Hf O Hf Hf Hf O O Hf Hf O Hf O O O Hf O Hf O O O O O Hf Hf O O Hf O Hf O O O O O O Hf Hf O O Hf O O O O O Hf O Hf O O O Hf O Hf O O O Hf Hf O O Hf O O O O O Zr O O O Zr Ce O O Zr O Ce O Ce O Ce O O O O O O O Zr", "tags": "011110101110101011011100011100110011010010000101001111111101111000100001212211212121211222211211112122212211112111122122121122222212211212112121111111111111111111111111", "positions_angstrom": [[6.169, 8.598, 8.762], [0.364, 10.228, 12.349], [9.99, 3.225, 9.918], [9.5, 10.047, 11.444], [7.013, 3.327, 13.707], [3.147, 6.063, 7.003], [5.136, 2.847, 17.264], [7.966, 6.501, 6.26], [5.093, 8.188, 9.959], [7.092, 5.74, 11.734], [0.289, 2.182, 14.436], [3.481, 0.656, 8.423], [0.211, 2.558, 18.732], [1.668, 5.991, 7.693], [5.438, 5.934, 11.32], [1.436, 3.488, 6.394], [1.182, -0.248, 14.963], [1.904, 9.738, 19.806], [7.749, 8.847, 8.954], [9.761, 7.563, 14.594], [5.086, 0.907, 10.487], [1.766, 7.519, 15.881], [9.06, 3.06, 6.74], [9.16, 4.525, 7.384], [2.323, 1.757, 8.611], [9.836, 4.368, 11.072], [8.128, 7.321, 14.273], [1.827, 6.081, 10.679], [2.502, 4.258, 5.381], [5.231, 5.897, 5.603], [8.581, 7.696, 9.744], [6.81, 1.817, 12.935], [0.892, 1.212, 9.132], [1.892, 6.64, 9.173], [4.604, 7.292, 11.214], [7.249, 0.248, 13.623], [6.396, 6.218, 6.747], [4.454, 9.17, 13.625], [6.425, 4.864, 7.684], [9.197, 1.808, 7.773], [8.281, 4.654, 11.209], [5.918, 7.503, 7.603], [6.14, 3.351, 7.107], [2.119, 2.193, 7.058], [5.834, 2.175, 8.177], [3.042, 2.988, 9.384], [3.899, 4.96, 6.03], [4.96, 8.113, 12.568], [10.445, 3.09, 5.799], [4.702, 3.563, 6.358], [1.93, 2.229, 16.641], [2.465, 1.926, 11.641], [0.225, 5.791, 10.955], [2.408, 4.672, 11.177], [2.906, 7.123, 11.399], [3.124, 3.283, 10.957], [4.565, 3.273, 11.664], [9.202, 0.696, 10.326], [7.493, 2.953, 6.225], [5.103, 5.476, 17.279], [7.488, 6.833, 10.482], [9.568, 8.571, 10.747], [3.364, 2.06, 14.078], [9.209, 6.753, 8.591], [0.376, 6.528, 6.773], [5.028, 0.92, 8.841], [8.251, 10.174, 12.51], [9.854, 1.72, 9.256], [5.696, 10.062, 8.341], [9.309, 6.097, 7.143], [1.32, 4.409, 7.754], [10.114, 3.629, 14.022], [7.107, 9.499, 22.675], [7.151, 9.694, 19.146], [1.854, 1.764, 24.44], [5.358, 3.135, 22.965], [8.767, 2.522, 16.98], [3.553, 5.494, 15.158], [3.609, 5.719, 24.068], [1.842, 8.322, 20.648], [1.857, 3.134, 22.967], [5.148, 9.277, 18.918], [8.857, 8.385, 22.968], [4.025, 8.487, 15.002], [5.36, 4.573, 24.491], [7.138, 1.113, 20.427], [0.156, 6.7, 20.359], [7.106, 6.973, 22.484], [0.109, 5.72, 24.068], [0.104, 6.972, 22.483], [8.857, 7.015, 24.441], [7.07, 2.295, 18.804], [7.056, 6.215, 17.299], [5.359, 9.824, 24.49], [1.667, 4.082, 19.164], [6.096, 3.075, 15.034], [9.127, 8.012, 20.753], [8.974, 0.219, 20.452], [1.854, 7.014, 24.443], [7.434, 8.797, 14.561], [1.856, 8.384, 22.969], [7.109, 5.72, 24.067], [3.602, 6.972, 22.484], [7.855, 6.765, 12.833], [0.108, 0.471, 24.065], [0.107, 9.498, 22.677], [9.151, 9.094, 19.04], [3.227, -0.242, 19.015], [1.969, 5.691, 20.359], [9.085, -0.282, 17.202], [0.104, 1.722, 22.481], [5.624, -0.152, 13.601], [1.944, 5.122, 17.461], [5.409, 3.872, 19.039], [8.783, 3.659, 18.722], [8.857, 9.823, 24.491], [3.601, 1.722, 22.482], [6.811, 1.948, 16.623], [0.109, 4.249, 22.678], [1.858, 9.822, 24.492], [8.848, 2.768, 20.724], [5.355, 1.765, 24.436], [7.169, 4.907, 18.932], [3.659, 6.867, 20.346], [1.86, 4.572, 24.493], [3.608, 0.471, 24.066], [8.855, 1.765, 24.437], [3.608, 4.248, 22.678], [5.355, 7.015, 24.439], [8.858, 3.136, 22.965], [1.737, 2.877, 20.889], [7.108, 0.472, 24.064], [3.607, 9.498, 22.678], [8.265, 7.814, 17.613], [10.192, 4.948, 19.55], [5.357, 8.386, 22.967], [3.604, 1.57, 20.42], [7.103, 1.724, 22.481], [5.366, 2.794, 20.816], [7.347, 9.371, 16.515], [8.859, 4.574, 24.491], [5.801, 8.017, 17.174], [7.108, 4.251, 22.675], [3.625, 7.701, 18.476], [7.468, 6.35, 15.384], [4.66, 1.435, 12.309], [8.536, 3.421, 14.216], [1.893, 0.383, 20.971], [4.725, 5.36, 20.085], [0.075, 1.446, 20.463], [3.642, 3.573, 15.801], [7.661, 0.674, 15.134], [6.564, 4.594, 12.913], [1.679, 1.149, 13.365], [-0.044, 3.696, 12.438], [1.258, 8.442, 14.075], [3.415, 3.026, 19.042], [0.112, 6.198, 16.643], [0.244, 4.793, 14.923], [0.183, 1.266, 16.668], [8.914, 5.123, 17.227], [0.137, 7.582, 18.6], [5.254, 0.394, 20.262], [3.206, 10.069, 13.032], [5.945, 0.179, 17.081], [5.097, 8.284, 20.666], [0.553, -0.293, 19.014], [3.863, 6.998, 16.51]]}, "run_times": ["melt and quench of 2 cells with the learned potential PET-MAD, 64 runs (168 atoms): 3,961 to 6,236 s each on 4 vCPUs (AMD EPYC, Intel Xeon).", "r²SCAN relaxation, 126 runs (168 atoms): 419 to 7,261 s each on 16 vCPUs (AMD EPYC, Intel Xeon).", "HSE06 single point, 4 runs (168 atoms): 572 to 2,660 s each on 16 vCPUs (AMD EPYC, Intel Xeon).", "r²SCAN relaxation, with no result as it passed its time limit: 21,604 s on 16 vCPUs (AMD EPYC)."]}